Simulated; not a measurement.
{"formula": "SrCd11", "space_group": "I4_1/amd", "property": "relaxed structure and formation energy", "method": {"name": "r²SCAN", "program": "dft", "known_error": "On alloys and other crystals with few anions or none in our tests, it missed measured formation enthalpies by 0.05 eV per atom and volumes by 1.5% on average. Its competing phases and elements may have used any of our builds. Put on one zero, their energies agreed within 0.13 meV per atom in nine of ten, but about one magnetic run in fifty ended in another state."}, "notes": ["A learned potential took the relaxation's first steps, and DFT finished it. No distortion of lower symmetry was looked for, except any that an order of spins or orbitals brings, so the crystal may be unstable against one.", "The hull is built from a list of measured and predicted phases of these elements, in the same method. Most of those were relaxed by a learned potential and then loosely by DFT, which in a few left the potential's cell as it was.", "The states at the Fermi level are averaged over about 0.1 eV.", "A label such as Cd1 counts that element's sites, in the structure's order.", "The formation energy is relative to fcc Sr (ferromagnetic in r²SCAN, unlike the real metal; the moments lower that metal by about 8 meV per Sr atom) and hcp Cd."], "values": {"formation_energy_eV_per_atom": -0.167, "energy_above_hull_meV_per_atom": 0, "cohesive_energy_eV_per_atom": 1.3, "band_gap_eV": 0.0, "states_at_fermi_level_per_eV_per_atom": 0.22, "unenhanced_sommerfeld_coefficient_mJ_per_K2_per_mol_of_atoms": 0.52, "density_g_per_cm3": 7.94, "volume_Å3_per_atom": 23.06, "magnetic_order": "none", "dimensions_of_bonding": 3, "is_polar": false, "nearest_neighbours_Å": {"Cd–Cd": 2.9, "Sr–Cd": 3.66}, "neighbours": {"Sr": "22 Cd (8 at 3.66, 10 at 3.85 and 4 at 4.16 Å)", "Cd1": "12 Cd (4 at 3.15 and 8 at 3.24 Å) and 2 Sr at 3.85 Å", "Cd2": "10 Cd (8 at 2.95 and 2 at 3.15 Å) and 2 Sr at 4.16 Å", "Cd3": "10 Cd at 2.90 to 3.39 Å and 2 Sr at 3.66 and 3.85 Å"}, "lowest_mixture_of_other_formulas": [{"formula": "SrCd13", "space_group": "Fm-3c", "share_of_atoms": 0.648, "formation_energy_eV_per_atom": -0.137, "structure_is_by_analogy": true}, {"formula": "Sr2Cd17", "space_group": "R-3m", "share_of_atoms": 0.352, "formation_energy_eV_per_atom": -0.184, "structure_is_from": "OQMD"}], "energy_above_that_mixture_meV_per_atom": -14}, "measured": ["Measured: density 7.91 g/cm³ (BaCd11 type, X-ray density, X-ray powder diffraction)."], "structure": {"origin_choice": 2, "cell": {"a": 11.992, "c": 7.698}, "sites": [["Sr", "4a", 0, 0.75, 0.125], ["Cd", "4b", 0, 0.25, 0.375], ["Cd", "8d", 0, 0, 0.5], ["Cd", "32i", 0.1209, 0.046, 0.1747]], "relaxed_in": "r²SCAN", "before_relaxation": {"source": "a calculated one from the Materials Project", "space_group": "I4_1/amd", "origin_choice": 2, "cell": {"a": 12.013, "c": 7.705}, "sites": [["Sr", "4a", 0, 0.75, 0.125], ["Cd", "4b", 0, 0.25, 0.375], ["Cd", "8d", 0, 0, 0.5], ["Cd", "32i", 0.1207, 0.0456, 0.1749]]}}, "notes_on_the_results": {"notes": ["Another structure of this formula, one built by analogy with a form of SrHg₁₁, in space group Pm-3m, lies 3 meV per atom below the crystal, which counts as a tie, and has nearly the same volume.", "The relaxed crystal is itself among the listed phases, one from the Materials Project, and the Materials Project or the COD lists a sample in its space group.", "No lower state came from starting with parallel spins."]}, "run_times": {"relaxation_and_ground_state": ["r²SCAN single point, 2 runs (24 atoms): 37 s (3×3×3 k-mesh, spin-polarised) and 44 s (81 k-points, light settings) on 4 vCPUs (Intel Xeon).", "r²SCAN single point, 3 runs (24 atoms): from 8 s to 11 s (both of those: 81 k-points, spin-polarised, light settings) on 16 vCPUs (AMD EPYC), summing to 28 s.", "r²SCAN relaxation (24 atoms, 96 k-points, 4 steps): 33 s on 16 vCPUs (Intel Xeon).", "r²SCAN single point with band energies (24 atoms, 96 k-points, bands at 51 k-points): 21 s on 16 vCPUs (AMD EPYC).", "Together these used 27 vCPU-minutes."]}}